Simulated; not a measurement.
{"formula": "KSbBr4", "space_group": "C2/c", "property": "Bader charges", "method": {"name": "r²SCAN+rVV10, with Bader's analysis of the density", "program": "our DFT code", "known_error": "In our tests on over 100 crystals, our DFT code's and VASP's mean charges of an element differed by 0.01 e in the median, and by about 0.3 e at most, in perchlorates, where our DFT code's match a calculation with all the electrons."}, "notes": ["A Bader charge is not an oxidation state: in a salt it's usually smaller, and in an alloy it also counts how the atoms share the space.", "Our own script averages the atoms' charges, and gives any maximum of the density on a bond between two like atoms of a non-metal or metalloid to those atoms.", "The values leave out spin–orbit coupling.", "The remaining notes are on the crystal's structure and ground state.", "The gap of a halide in r²SCAN+rVV10 is typically 25 to 35% too narrow, by our tests.", "With spin–orbit coupling a gap in r²SCAN+rVV10 is usually too narrow, so it needn't be nearer the real one than the gap without."], "values": {"mean_charges_e": {"K": 0.85, "Sb": 1.43, "Br": -0.57}, "mean_basin_volumes_Å3": {"K": 22.5, "Sb": 20.6, "Br": 42.2}}, "structure": {"cell": {"a": 8.126, "b": 18.228, "c": 6.774, "beta": 116.51}, "sites": [["K", "4e", 0, 0.1863, 0.25], ["Sb", "4e", 0, 0.4314, 0.25], ["Br", "8f", 0.2249, 0.3297, 0.2143], ["Br", "8f", 0.2254, 0.4456, 0.706]], "relaxed_in": "r²SCAN+rVV10", "starting_structure": "a calculated one from the Alexandria database"}, "ground_state": {"method": "r²SCAN+rVV10", "program": "our DFT code", "energy_above_hull_meV_per_atom": 47, "magnetic_order": "none"}, "notes_on_the_results": {"notes": ["The basins leave out 6% of the cell, where the density is under 0.001 electrons per bohr³."]}, "run_times": {"this_property": ["Our DFT code, r²SCAN+rVV10 single point with Bader charges (12 atoms, 80 k-points): 11 s on 16 vCPUs (AMD EPYC)."]}}